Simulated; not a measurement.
{"formula": "Ca2MnTiO6", "space_group": "P2_1/c", "property": "a calculation that gave no result", "of": {"calculation": "magnetocrystalline anisotropy", "settings": {"functional": "r2SCAN", "self-consistent": false}}, "method": {"name": "magnetocrystalline anisotropy, for the crystal as relaxed in r²SCAN+U (U = 1.7 eV on Mn and 1.4 eV on Ti)", "program": "dft"}, "notes": ["The remaining notes are on the crystal's structure and ground state.", "In our tests on oxides, the gap in r²SCAN with a U missed measured ones by 0.5 eV on average, and was about as often too wide as too narrow.", "r²SCAN+U can choose the wrong magnetic order, or give one to a crystal that really has none."], "caution": "The crystal's structure or ground state is in some doubt; see the notes after the results.", "structure": {"cell": {"a": 5.31, "b": 5.363, "c": 9.209, "beta": 125.12}, "sites": [["Ca", "4e", 0.2421, 0.0378, 0.7495], ["Mn", "2a", 0, 0, 0], ["Ti", "2d", 0.5, 0, 0.5], ["O", "4e", 0.1715, 0.2159, 0.4635], ["O", "4e", 0.2472, 0.7094, 0.4631], ["O", "4e", 0.3167, 0.0146, 0.2464]], "relaxed_in": "r²SCAN+U (U = 1.7 eV on Mn and 1.4 eV on Ti)", "starting_structure": "a calculated one from the Materials Project"}, "ground_state": {"method": "r²SCAN+U", "program": "dft", "energy_above_hull_meV_per_atom": 0, "magnetic_order": "antiferromagnetic"}, "notes_on_the_results": {"notes": ["The anisotropy is not settled, since second variation comes out unstable, and self-consistent runs alone aren't made for an order of so low a symmetry. The finest k-mesh has 54 points, with a smearing of 0.05 eV. An unstable response may be the method's fault, or the calculated collinear order may be no minimum.", "The remaining notes are on the crystal's structure and ground state.", "In rougher runs, whose k-points may differ, another magnetic order has nearly the lowest one's energy, and a gap in r²SCAN+U that is about 0.4 eV wider."]}, "run_times": {"this_calculation": ["r²SCAN single point with force-theorem magnetic anisotropy, stopped by an error, 3 runs (20 atoms, 54 k-points, spin-polarised): 37 to 63 s each on 16 vCPUs (AMD EPYC), summing to 2.4 min.", "r²SCAN single point (20 atoms, 54 k-points, spin-polarised): 14 s on 16 vCPUs (AMD EPYC).", "pymatgen, Ewald sums of magnetic dipoles: 2 s on 4 vCPUs (Intel Xeon).", "Together these used 42 vCPU-minutes."]}}